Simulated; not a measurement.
{"step": "the O vacancy + H₂ → 2 H on its cations", "site": "a vacancy of O", "place": "1.0 Å into the amorphous HfO₂ from interface 1, amorphous HfO₂ under amorphous SiO₂", "stack": "amorphous HfO₂ on amorphous SiO₂ (model 2)", "series": ["the reactions of one O vacancy (at O164, a vacancy of O) in a stack of amorphous HfO₂ on amorphous SiO₂ (model 2), by the reagent", "the step the O vacancy + H₂ → 2 H on its cations, at the O vacancy of amorphous HfO₂ in a stack of amorphous HfO₂ on amorphous SiO₂ (model 2), by its depth at interface 1, amorphous HfO₂ under amorphous SiO₂"], "model": "The clean cell has 225 atoms and is 11.0 × 11.0 Å in the plane. It repeats 12 Å of amorphous HfO₂ and 13 Å of amorphous SiO₂, with no vacuum. The periodic stack has 12 Å of amorphous HfO₂ and 13 Å of amorphous SiO₂, with two abrupt interfaces and no hydrogen. Both glasses were melted and quenched together, with walls to keep their cations from mixing, on the learned potential NEP89, and then annealed on the learned potential PET-MAD, while a restraint kept the layers from polarising along the normal. This one was chosen from 12 that r²SCAN relaxed, by their energies, gaps, built-in fields and odd coordinations. r²SCAN aged it by keeping whichever of 630 local disturbances lowered it, and relaxed its atoms and its period at a fixed area. It is one model of many possible local structures.", "method": "Plane-wave PAW DFT in our DFT code, with waves that fade out about a cutoff of 510 eV and end at 561, the one k-point (¼, ¼, ¼) and 0.01 eV of Gaussian smearing. A model of springs sketched routes for this step, with its possible partners and the sides from which they meet. A learned potential followed those, and proposed 2 routes. The meta-GGA r²SCAN took a single point at each one's top, and relaxed the ends of each, with all atoms free in a fixed lattice. It ran a climbing-image nudged elastic band of five inner images on 2 of them, and the one with about the lowest top is given, with a preference for the named bonds and for low ends. The screened hybrid HSE06 then relaxed that route's ends and band again. The values in the double range-separated hybrid HISS are single points on HSE06's structures. The values in r²SCAN+rVV10 and the GGA RPBE are single points on r²SCAN's structures. The periodic images of each stage's fitted dipole are removed by this study's own model of layered dielectrics. Every functional's start, top and end were solved with a search for lower electronic states. This is one step at one site of one model, and another mechanism can be lower. The energies have no vibrations, tunnelling or temperature.", "known_errors": "Against 10 measured activation energies of H₂'s reaction with dangling bonds and of the H's loss, with zero-point terms, HSE06 was 0.35 eV off on average (16% of their size). That missed our marks, but beat predicting no change between like cases. The others' mean misses were: HISS 0.36 eV (17%), r²SCAN 0.39 eV (18%). At the Si and Ge of a channel, its barriers counted from H₂ in the gas were on average 0.33 eV too low (21%), and its energies to free an H atom 0.48 eV too high (18%). Some of the measured barriers count from H₂ dissolved in the oxide, which could move that first error by 0.1 eV (6%) either way. Those are all in Si, SiGe, SiC or SiO₂, and no other material's, passivant's or step's energy was checked. In 162 cases drawn at random, a wider search from another seed found a top over 0.1 eV lower in r²SCAN for 11, by up to 1.05 eV (65% of its barrier). In 124 cases, VASP's r²SCAN barrier on the same structures differed by 0.01 eV on average (0.9%). A site alone was relaxed once from the clean stack's structure, with no search for lower forms. ", "notes": ["In HSE06 and r²SCAN the start's H₂ is stretched, so it is bound to the site and not free.", "In r²SCAN the start lies under 0.03 eV below the top, and so is hardly a minimum."], "conventions": "The reaction energy is the end's less the start's. Each is this route's own local minimum, with the reactants or the products side by side, and their lowest form can lie well under it. Atoms keep their numbers in the clean stack, but for added ones and the site's own H, which follow those, and z runs across the layers. Each near atom is given in one periodic image, so a bond may cross the cell's edge. An IAO charge is an atom's charge in our DFT code's intrinsic atomic orbitals.", "bonds_in_HSE06": {"broken": ["H226–H227"], "formed": ["Hf7–H226", "Hf15–H226", "Hf15–H227"]}, "barrier_eV": {"HSE06": 0.07, "HISS": 0.12, "r²SCAN": 0.02, "r²SCAN+rVV10": 0.03, "RPBE": 0.03}, "reverse_barrier_eV": {"HSE06": 1.33, "HISS": 1.46, "r²SCAN": 1.3, "r²SCAN+rVV10": 1.31, "RPBE": 1.18}, "reaction_energy_eV": {"HSE06": -1.27, "HISS": -1.34, "r²SCAN": -1.28, "r²SCAN+rVV10": -1.28, "RPBE": -1.15}, "eV over the neutral site alone and H₂ in the gas": {"start": {"HSE06": 0.58, "HISS": 0.54, "r²SCAN": 0.5, "r²SCAN+rVV10": 0.4, "RPBE": 0.93}, "top": {"HSE06": 0.65, "HISS": 0.66, "r²SCAN": 0.53, "r²SCAN+rVV10": 0.43, "RPBE": 0.96}, "end": {"HSE06": -0.69, "HISS": -0.8, "r²SCAN": -0.78, "r²SCAN+rVV10": -0.88, "RPBE": -0.22}}, "agreement_of_the_functionals": {"spread_of_the_barrier": "0.10 eV, or 143% of HSE06's barrier", "all_give_the_reaction_energy_one_sign": true}, "paths": {"HSE06": {"distance_along_it_angstrom": [0.0, 0.81, 1.33, 2.06, 2.41, 2.93, 3.45], "uncorrected_energy_eV": [0.0, 0.07, -0.38, -0.9, -0.98, -1.18, -1.27], "lengths_angstrom": {"Hf7–H226": [3.12, 2.67, 2.3, 2.04, 2.02, 2.01, 2.0], "Hf8–H227": [2.05, 1.91, 1.8, 1.81, 1.84, 1.97, 2.11], "Hf15–H226": [2.92, 2.46, 2.2, 2.13, 2.13, 2.14, 2.22], "Hf15–H227": [3.54, 3.14, 3.17, 2.97, 2.66, 2.17, 2.0], "H226–H227": [0.79, 0.95, 1.51, 1.96, 1.95, 1.9, 1.92]}}, "r²SCAN": {"distance_along_it_angstrom": [0.0, 0.58, 1.12, 1.64, 2.3, 2.84, 3.33], "uncorrected_energy_eV": [0.0, 0.02, -0.37, -0.85, -1.02, -1.22, -1.28], "lengths_angstrom": {"Hf7–H226": [3.01, 2.7, 2.32, 2.07, 2.02, 2.0, 1.99], "Hf8–H227": [2.03, 1.92, 1.8, 1.79, 1.84, 1.98, 2.09], "Hf15–H226": [2.82, 2.49, 2.21, 2.12, 2.13, 2.15, 2.23], "Hf15–H227": [3.45, 3.17, 3.18, 3.14, 2.64, 2.15, 2.0], "H226–H227": [0.8, 0.92, 1.46, 1.92, 1.94, 1.89, 1.91]}}}, "hydrogen's_vibrations_in_r²SCAN": {"moving_atoms_with_all_others_held": ["H226", "H227"], "harmonic_modes_per_cm": {"start": [294, 632, 901, 1134, 1532, 3374], "top": ["308i", 686, 1168, 1213, 1681, 2070], "end": [767, 880, 916, 1179, 1333, 1462], "H₂ in the gas": [4437]}, "zero_point_energy_to_add_eV": {"barrier": {"H": -0.065, "D": -0.046}, "top_over_H₂_in_the_gas": {"H": 0.15, "D": 0.1}, "reverse_barrier": {"H": 0.017, "D": 0.012}, "reaction_energy": {"H": -0.082, "D": -0.058}}}, "rates": {"about": "Estimates as (kT/h) exp(−barrier/kT), with any zero-point term above, and with no entropy or tunnelling. They are for atoms that already lie as at that end, so the supply of a reactant isn't in them. A barrier under 0.15 eV has none, nor has a path with no top between its ends, or an end that is held or that lies over a dip. The isotope ratio is from the harmonic partition functions of the modes above. An error of 0.1 eV is a factor of 18 at 125 °C, and of 6 at 400 °C.", "reverse at 125 °C": {"log10_per_second": {"HSE06": -4.1, "HISS": -5.8, "r²SCAN": -3.8, "r²SCAN+rVV10": -3.9, "RPBE": -2.2}, "spread_in_decades": 3.6, "rate_over_that_with_D_for_every_moving_H": 1.0}, "reverse at 400 °C": {"log10_per_second": {"HSE06": 3.1, "HISS": 2.1, "r²SCAN": 3.3, "r²SCAN+rVV10": 3.2, "RPBE": 4.2}, "spread_in_decades": 2.1, "rate_over_that_with_D_for_every_moving_H": 1.2}}, "electrons_in_HSE06": {"gap of amorphous HfO₂, eV": 5.55, "start": {"iao_charges": {"H226": 0.01, "H227": 0.05, "Hf15": 1.39, "Hf8": 1.28, "Hf7": 1.42}, "localised orbitals over the valence edge of amorphous HfO₂": [{"eV": 3.26, "spin": "both", "filling": 1.0, "largest_shares": {"Hf7": 0.19, "H226": 0.16, "Hf15": 0.16, "Hf8": 0.14}}]}, "top": {"iao_charges": {"H226": -0.05, "H227": -0.09, "Hf15": 1.45, "Hf8": 1.28, "Hf7": 1.49}, "localised orbitals over the valence edge of amorphous HfO₂": [{"eV": 3.21, "spin": "both", "filling": 1.0, "largest_shares": {"H226": 0.23, "H227": 0.18, "Hf7": 0.12, "Hf8": 0.11}}, {"eV": 5.83, "spin": "both", "filling": 0.0, "largest_shares": {"Hf7": 0.15, "Hf15": 0.05, "Hf31": 0.04, "Hf5": 0.03}}]}, "end": {"iao_charges": {"H226": -0.27, "H227": -0.27, "Hf15": 1.43, "Hf8": 1.5, "Hf7": 1.6}, "localised orbitals over the valence edge of amorphous HfO₂": [{"eV": 1.24, "spin": "both", "filling": 1.0, "largest_shares": {"H227": 0.33, "H226": 0.22, "O216": 0.05}}, {"eV": 5.62, "spin": "both", "filling": 0.0, "largest_shares": {"Hf15": 0.1, "Hf7": 0.1, "Hf31": 0.06, "Hf18": 0.04}}]}}, "ends_in_HSE06": {"start": [{"atom": "H226", "bonds_angstrom": {"H227": 0.785, "Hf8": 2.028}, "bond_angles_degrees": [80.6]}, {"atom": "H227", "bonds_angstrom": {"H226": 0.785}}, {"atom": "Hf15", "bonds_angstrom": {"O176": 2.054, "O63": 2.054, "O200": 2.087, "O118": 2.123, "O167": 2.159}}, {"atom": "Hf8", "bonds_angstrom": {"H226": 2.028, "O110": 2.033, "O207": 2.068, "O203": 2.082, "O224": 2.184, "O176": 2.208}}, {"atom": "Hf7", "bonds_angstrom": {"O200": 2.06, "O168": 2.071, "O107": 2.2, "O104": 2.22, "O211": 2.23, "O52": 2.483}}], "end": [{"atom": "H226", "bonds_angstrom": {"Hf7": 2.001, "Hf8": 2.145, "Hf15": 2.223}, "bond_angles_degrees": [92.8, 106.7, 144.3]}, {"atom": "H227", "bonds_angstrom": {"Hf15": 2.0, "Hf8": 2.108}, "bond_angles_degrees": [100.7]}, {"atom": "Hf15", "bonds_angstrom": {"H227": 2.0, "O176": 2.042, "O63": 2.113, "O200": 2.114, "O118": 2.121, "O167": 2.144, "H226": 2.223}}, {"atom": "Hf8", "bonds_angstrom": {"O110": 2.025, "O203": 2.031, "O207": 2.065, "H227": 2.108, "H226": 2.145, "O176": 2.18, "O224": 2.237}}, {"atom": "Hf7", "bonds_angstrom": {"H226": 2.001, "O168": 2.006, "O200": 2.064, "O104": 2.163, "O107": 2.222, "O211": 2.277, "O52": 2.475}}]}, "near_atoms_in_HSE06_angstrom": {"start": {"H227": [0.26, -0.03, 0.37], "H226": [-0.34, 0.12, -0.12], "Hf8": [1.04, 1.41, -0.87], "O216": [0.29, -2.14, -0.6], "O87": [-1.34, -1.36, 1.44], "O203": [2.37, 0.31, 0.29], "O110": [0.34, 2.42, 0.75], "O52": [-1.99, 1.19, 1.23], "O176": [1.05, -0.18, -2.4], "Si151": [-0.78, -2.57, 0.51], "Si144": [-2.17, -0.18, 2.12], "Hf15": [-0.92, -0.2, -2.96], "Si150": [-1.11, 2.59, 1.37], "O211": [-3.4, -0.27, -0.5], "Hf7": [-2.79, 1.8, -1.04], "O207": [2.76, 1.69, -1.97], "O224": [0.51, 3.14, -2.09], "O118": [-1.83, -2.1, -2.66], "Si139": [3.74, 0.83, 0.93], "O107": [-2.11, 3.39, 0.33], "O200": [-2.65, 0.96, -2.91], "O63": [-0.55, 1.37, -4.22], "O167": [-0.54, -1.47, -4.66], "O104": [-2.67, 3.79, -2.02], "Hf26": [-0.64, -3.41, -3.82], "O168": [-4.75, 1.72, -1.69], "Hf31": [-4.67, 0.67, -3.53], "Hf18": [-2.32, 1.89, -5.09], "O92": [-3.3, 0.09, -5.22]}, "top, those over 0.1 Å from the start": {"H227": [0.0, 0.0, 0.0], "H226": [-0.64, 0.34, -0.62]}, "end, those over 0.1 Å from the start": {"H227": [-0.53, -0.12, -0.91], "H226": [-0.96, 1.61, -1.61], "Hf8": [1.03, 1.3, -0.88], "O216": [0.4, -2.22, -0.61], "O87": [-1.21, -1.26, 1.35], "O110": [0.29, 2.3, 0.72], "O176": [1.11, -0.12, -2.54], "Hf7": [-2.87, 1.87, -1.06], "O224": [0.61, 3.13, -2.09]}}, "other_routes_in_r²SCAN": ["Its top lies 0.19 eV over the given one's."], "run_times": ["r²SCAN relaxation in our DFT code (225 atoms): 92 s on 16 vCPUs (AMD EPYC).", "r²SCAN single point with a search for lower states in our DFT code, 5 runs (224 to 226 atoms): 206 to 1,181 s each on 16 vCPUs (AMD EPYC, AMD EPYC 9755, Intel Xeon, Intel Xeon Platinum 8488C).", "sketches of the reaction's routes from a model of springs: 3 s on 2 vCPUs (AMD EPYC).", "searches for saddles and their ends with a learned potential, and not DFT (226 atoms): 43 s on one shared H100.", "r²SCAN single point in our DFT code, 2 runs (226 atoms): 83 to 157 s each on 16 vCPUs (Intel Xeon).", "r²SCAN relaxation of a reaction's end in our DFT code, 5 runs (224 to 226 atoms): 140 to 229 s each on 16 vCPUs (AMD EPYC, Intel Xeon, Intel Xeon 6975P-C).", "r²SCAN elastic band in our DFT code, 2 runs (226 atoms): 1,382 to 2,040 s each on 16 vCPUs (AMD EPYC 9755, Intel Xeon).", "HSE06 relaxation in our DFT code (225 atoms): 489 s on 16 vCPUs (AMD EPYC).", "HSE06 single point with a search for lower states in our DFT code (225 atoms): 54 s on one H200.", "HSE06 relaxation of a reaction's end in our DFT code, 2 runs (224 to 226 atoms): 1,491 to 1,499 s each on 16 vCPUs (Intel Xeon).", "HSE06 relaxation of a reaction's end in our DFT code (226 atoms): 20 s on one H100.", "HSE06 elastic band in our DFT code (226 atoms): 3,110 s on 32 vCPUs (AMD EPYC).", "HSE06 single point with a search for lower states in our DFT code, 4 runs (224 to 226 atoms): 1,570 to 2,344 s each on 32 vCPUs (Intel Xeon).", "HISS single point with a search for lower states in our DFT code, 4 runs (224 to 226 atoms): 1,172 to 3,950 s each on 32 vCPUs (AMD EPYC, Intel Xeon).", "HISS single point with a search for lower states in our DFT code (225 atoms): 68 s on one H200.", "RPBE single point with a search for lower states in our DFT code, 5 runs (224 to 226 atoms): 134 to 721 s each on 16 vCPUs (AMD EPYC, Intel Xeon).", "r²SCAN+rVV10 single point with a search for lower states in our DFT code, 5 runs (224 to 226 atoms): 180 to 837 s each on 16 vCPUs (AMD EPYC, AMD EPYC 9755, Intel Xeon).", "r²SCAN displacements of hydrogen in our DFT code, 3 runs (226 atoms): 422 to 1,000 s each on 16 vCPUs (AMD EPYC, Intel Xeon)."]}